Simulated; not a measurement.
{"material": "amorphous Sb₃₈As₂₀Te₄₂", "family": "infrared chalcogenide glasses", "design": {"base": "Te", "second": "As", "second_percent": 20, "third": "Sb", "third_percent": 38, "fourth": null, "fourth_percent": 0}, "nominal_atomic_percent": {"As": 20.0, "Sb": 38.0, "Te": 42.0}, "method": "One cell of this glass, which learned potentials quenched from the melt and DFT then relaxed. One cell's values scatter about the glass's. The melts were cooled under a load, which was chosen to bring six trial glasses near their measured densities. So fast a quench leaves more disorder than a real glass has, and the composition may really crystallise or unmix. VASP then calculated the cells in r²SCAN+rVV10 at one k-point, without spin. A cell counts as relaxed if no force is over 0.15 eV/Å. A learned potential proposes how the ions follow a strain or a field, and directions in which it slides are pinned. That can leave one cell's modulus a fifth too high. The moduli are Voigt's averages, an upper bound. Neighbours are counted within 0.4 Å of the sum of their covalent radii but not across four-membered rings, and their means are over the atoms. The mean bond length averages each kind of bond's median. The formation energy is from the elements' crystals and molecules, whose runs had their own cutoff and k-meshes, with no correction. The electrons' responses are plain r²SCAN's. The spectrum is of independent electrons on a finer mesh, with the empty bands raised by HSE06's shift. Tauc's line is fitted where α is 100,000 to 400,000 per cm. The index is at 1550 nm, from that spectrum alone. The index leaves out the defects' absorption, below the Tauc gap or under 0.25 eV in r²SCAN. A nearly gapless cell's index can be a fifth from the others'.", "check_against_measurements": {"summary": "Against measurements on chalcogenide films and glasses, this method's mean error, and its root-mean-square error in a change, were: density 3% low and 4% (32 cases, and 1 with no value); Young's modulus 14% low and 20% (32 cases); index 7% high and 11% (18 cases); dielectric constant κ 4% high and 24% (8 cases, and 2 with no value); Tauc gap 22% low and 29% (27 cases). Over amorphous materials of all sorts, they were 1% high and 2% for 50 bond lengths, and 1% high and 13% for 53 coordination numbers. Between like materials the Tauc gap did no better than predicting no change. There were too few cases to judge dielectric constant κ. No formation energy or thermal conductivity was compared.", "properties": {"density": {"bar": "met", "least_change_taken_as_resolved": "10%"}, "Young's modulus": {"bar": "missed, with an error in a change of 20%, against a bar of 13% and 44% for predicting no change", "least_change_taken_as_resolved": "22%"}, "refractive index": {"bar": "missed, with an error in a change of 11%, against a bar of 3.5% and 22% for predicting no change", "least_change_taken_as_resolved": "13%"}, "mean bond length": {"bar": "missed, with an error in a change of 2.7% among films, against a bar of 2% and 22% for predicting no change", "least_change_taken_as_resolved": "4%"}, "mean coordination number": {"bar": "missed, with an error in a change of 13% (15% among films), against a bar of 10% and 69% for predicting no change", "least_change_taken_as_resolved": "17%"}}, "failed": {"Tauc gap, between like materials": "an error in a change of 29%, against a bar of 9% and 24% for predicting no change"}}, "atoms_in_the_cell": {"As": 20, "Sb": 38, "Te": 42}, "density_g_per_cm3": 5.837, "youngs_modulus_gpa": 24.97, "mean_coordination": 2.72, "mean_bond_length_angstrom": 2.809, "formation_energy_ev_per_atom": 0.047, "refractive_index": 5.427, "tauc_gap_ev": 0.528, "bulk_modulus_gpa": 19.974, "shear_modulus_gpa": 9.666, "hse06_gap_between_levels_at_gamma_ev": 0.702, "failures": ["It gave no response to a field. The electrons didn't reach self-consistency."], "structure_from_the_learned_potential": {"cubic_cell_side_angstrom": 14.674, "positions_angstrom": {"As": [[13.04, 4.532, 12.277], [2.579, 7.133, 10.433], [7.981, 4.572, 12.364], [9.795, 4.376, 5.456], [4.547, 7.32, 11.918], [9.923, 4.859, 10.891], [0.946, 7.613, 12.232], [13.378, 1.315, 9.526], [6.527, 12.962, 3.663], [11.637, 8.124, 10.618], [8.715, 5.118, 8.737], [9.786, 7.116, 11.816], [4.251, 10.588, 11.758], [10.736, 6.412, 13.996], [5.679, 0.532, 3.005], [1.294, 1.571, 8.3], [2.47, 9.017, 8.836], [2.689, 2.587, 4.867], [0.579, 1.776, 5.953], [9.16, 7.723, 0.699]], "Sb": [[6.676, 11.997, 1.094], [2.863, 7.987, 3.781], [0.824, 10.267, 6.562], [12.566, 9.76, 12.704], [11.489, 13.962, 1.065], [7.825, 9.821, 12.042], [14.435, 3.247, 1.432], [11.947, 11.165, 5.83], [2.831, 0.524, 3.151], [11.498, 12.992, 8.019], [13.85, 13.295, 9.735], [3.952, 1.346, 7.472], [11.539, 2.871, 4.091], [6.759, 7.524, 14.248], [13.623, 6.299, 10.412], [11.532, 6.355, 6.32], [9.423, 7.606, 7.892], [10.176, 2.145, 7.853], [14.656, 2.461, 11.596], [1.049, 5.973, 7.472], [14.158, 4.221, 5.735], [4.481, 0.271, 13.68], [5.238, 3.612, 10.109], [6.368, 2.988, 6.955], [11.514, 12.386, 11.877], [0.584, 5.255, 13.632], [7.143, 2.595, 4.231], [7.208, 13.294, 9.852], [9.076, 13.714, 4.388], [3.029, 8.335, 13.932], [14.016, 10.086, 2.533], [4.698, 8.285, 7.495], [6.246, 12.268, 12.4], [8.45, 9.657, 4.135], [5.769, 4.87, 0.443], [1.962, 11.401, 13.067], [8.921, 6.037, 3.548], [0.669, 14.512, 0.148]], "Te": [[2.774, 2.122, 0.496], [13.662, 11.949, 0.188], [9.597, 13.599, 13.623], [1.748, 3.949, 9.389], [4.017, 10.068, 5.37], [3.895, 12.782, 0.734], [13.132, 1.35, 13.843], [12.41, 4.419, 8.391], [11.941, 0.501, 6.304], [4.0, 13.937, 5.68], [12.205, 4.898, 2.243], [3.204, 6.059, 0.924], [4.042, 4.724, 12.45], [7.464, 7.306, 5.724], [9.682, 1.285, 2.459], [13.038, 9.462, 7.826], [10.908, 8.213, 3.906], [5.788, 4.897, 3.354], [6.189, 11.284, 8.104], [14.175, 0.811, 2.887], [9.495, 10.115, 14.333], [6.773, 1.0, 0.621], [10.812, 1.043, 10.403], [9.614, 11.161, 10.179], [7.831, 0.576, 7.092], [3.479, 11.476, 9.409], [1.713, 14.034, 12.074], [8.868, 11.2, 6.471], [14.456, 12.135, 4.523], [2.104, 10.124, 2.041], [6.524, 6.147, 9.688], [3.651, 5.868, 6.373], [14.245, 7.074, 0.8], [9.523, 4.098, 14.46], [0.206, 7.937, 4.782], [4.629, 0.086, 9.917], [7.241, 2.196, 11.539], [1.005, 13.179, 7.643], [0.146, 10.388, 10.991], [5.734, 9.235, 1.636], [1.451, 4.502, 3.536], [10.51, 11.818, 2.763]]}}, "structure_relaxed_by_dft": {"cubic_cell_side_angstrom": 14.838, "positions_angstrom": {"As": [[13.202, 4.585, 12.335], [2.413, 7.054, 10.611], [8.045, 4.573, 12.451], [9.909, 4.443, 5.507], [4.476, 7.118, 11.979], [9.995, 4.941, 10.966], [0.908, 7.661, 12.496], [13.712, 1.492, 9.429], [6.582, 13.22, 3.717], [11.717, 8.228, 10.708], [8.768, 5.136, 8.797], [9.825, 7.201, 11.904], [4.259, 10.633, 11.987], [10.751, 6.498, 14.109], [5.765, 0.621, 3.061], [1.185, 1.669, 8.389], [2.399, 8.962, 8.977], [2.601, 2.554, 4.902], [0.491, 1.77, 6.033], [9.199, 7.806, 0.705]], "Sb": [[6.787, 12.414, 1.11], [2.918, 8.191, 3.746], [0.806, 10.405, 6.725], [12.733, 9.785, 12.759], [11.645, 14.139, 1.066], [7.875, 9.924, 12.205], [14.477, 3.199, 1.37], [12.166, 11.309, 6.028], [2.964, 0.427, 3.285], [11.665, 13.142, 8.275], [14.049, 13.668, 9.915], [4.088, 1.637, 7.481], [11.636, 2.832, 4.164], [6.698, 7.785, 14.62], [13.721, 6.417, 10.475], [11.647, 6.418, 6.427], [9.509, 7.613, 7.981], [10.323, 2.005, 7.991], [0.049, 2.595, 11.589], [0.95, 6.132, 7.399], [14.265, 4.222, 5.802], [4.443, 0.29, 13.807], [5.244, 3.612, 10.213], [6.566, 3.085, 6.886], [11.592, 12.422, 11.932], [0.541, 5.294, 13.785], [7.209, 2.777, 4.14], [7.227, 13.367, 9.862], [9.183, 13.959, 4.534], [3.098, 8.275, 14.032], [14.223, 10.287, 2.571], [4.585, 8.24, 7.537], [6.262, 12.402, 12.476], [8.638, 9.889, 4.19], [5.851, 5.05, 0.565], [1.911, 11.499, 13.109], [9.105, 6.184, 3.632], [0.657, 14.67, 0.127]], "Te": [[2.769, 2.096, 0.493], [13.783, 12.084, 0.234], [9.741, 13.618, 13.74], [1.747, 4.101, 9.385], [3.951, 10.194, 5.507], [3.977, 12.921, 0.7], [13.338, 1.251, 13.774], [12.532, 4.572, 8.545], [11.947, 0.263, 6.312], [4.088, 14.198, 5.826], [12.276, 4.817, 2.281], [3.207, 6.098, 0.989], [4.029, 4.595, 12.601], [7.608, 7.501, 5.749], [9.795, 1.278, 2.51], [13.165, 9.385, 7.915], [11.059, 8.32, 3.972], [5.708, 5.06, 3.442], [6.334, 11.137, 8.283], [14.164, 0.75, 2.782], [9.559, 10.22, 14.501], [6.85, 0.841, 0.63], [10.722, 0.708, 10.388], [9.646, 11.152, 10.295], [7.922, 0.662, 7.184], [3.684, 11.321, 9.53], [1.887, 14.155, 12.196], [9.055, 11.42, 6.532], [14.707, 12.268, 4.653], [2.132, 10.263, 1.945], [6.541, 6.146, 9.766], [3.525, 5.894, 6.273], [14.45, 7.058, 0.91], [9.683, 4.094, 14.485], [0.26, 8.08, 4.783], [4.704, 0.043, 9.802], [7.372, 2.238, 11.48], [1.126, 13.279, 7.886], [0.115, 10.524, 11.026], [5.93, 9.502, 1.899], [1.326, 4.43, 3.515], [10.716, 12.092, 2.932]]}}, "run_times": ["melt and quench on a learned NEP in LAMMPS, and an anneal on PET-MAD-S 1.6, 6 runs (100 atoms): 1,149 to 1,478 s each on 4 vCPUs (AMD EPYC).", "r²SCAN+rVV10 relaxation in VASP, 6 runs (100 atoms): 666 to 1,457 s each on 16 vCPUs (AMD EPYC, Intel Xeon).", "r²SCAN response to a field in VASP, with no result, 3 runs: 101 to 11,066 s each on 16 vCPUs (AMD EPYC).", "r²SCAN+rVV10 elastic constants in VASP, 6 runs (100 atoms): 850 to 1,960 s each on 16 vCPUs (AMD EPYC, Intel Xeon).", "HSE06 levels in VASP, 4 runs (100 atoms): 148 to 281 s each on 16 vCPUs (AMD EPYC, Intel Xeon).", "r²SCAN optical spectrum in VASP, 4 runs (100 atoms): 538 to 921 s each on 16 vCPUs (AMD EPYC, Intel Xeon).", "r²SCAN response to a field in VASP (100 atoms): 6,240 s on 16 vCPUs (AMD EPYC).", "r²SCAN+rVV10 force constants in VASP (100 atoms): 774 s on 16 vCPUs (AMD EPYC)."]}